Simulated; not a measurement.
{"formula": "Y2TiS5", "space_group": "Pnma", "property": "refractive index and optical absorption", "method": {"name": "r²SCAN by independent particles, moved to HSE06's gap, without excitons, local fields, phonons or spin–orbit coupling", "program": "dft", "known_error": "In our tests on 54 crystals with direct gaps over 1.2 eV, it missed the refractive index measured below the gap by 3% on average, while Abbe numbers were about a quarter too high, and absorption near the edge was often only half the measured."}, "notes": ["The onsets share the error of HSE06's gap. In our tests on 150 semiconductors to which it gave 1 to 4 eV, HSE06 missed the measured gap by 0.3 eV on average, and was up to about 1 eV too narrow in ionic ones.", "The remaining notes are on the crystal's structure and ground state.", "The gap in r²SCAN is typically 20 to 30% too narrow, by our tests."], "caution": "Some of these results are doubtful; see the notes after them.", "structure": {"cell": {"a": 11.322, "b": 7.63, "c": 7.165}, "sites": [["Y", "8d", 0.1779, 0.0024, 0.0298], ["Ti", "4c", 0.4938, 0.25, 0.0772], ["S", "4c", 0.2027, 0.25, 0.3208], ["S", "4c", 0.3183, 0.25, 0.8394], ["S", "4c", 0.4949, 0.25, 0.4426], ["S", "8d", 0.085, 0.0325, 0.6602]], "relaxed_in": "r²SCAN", "starting_structure": "a guess, made by putting other elements into a known structure and scaling its cell"}, "values": {"refractive_index_at_long_wavelengths": 3.01, "electronic_permittivity": 9.03, "refractive_index_at_589_nm": 3.59, "refractive_index_at_589_nm_by_polarisation": {"along a": 3.4, "along b": 3.88, "along c": 3.48}, "birefringence_at_long_wavelengths": 0.169, "birefringence_at_589_nm": 0.48, "abbe_number": null, "onset_of_direct_absorption_at_1_per_μm_eV": 1.88, "onset_above_band_gap_eV": 0.18, "onset_of_direct_absorption_at_10_per_μm_eV": 2.29, "direct_absorption_at_589_nm_per_μm": 3.5, "efficiency_of_an_ideal_solar_cell_0.5_μm_thick_by_direct_absorption_percent": 23.4}, "ground_state": {"method": "r²SCAN", "program": "dft", "energy_above_hull_meV_per_atom": 43, "magnetic_order": "none"}, "notes_on_the_results": {"notes": ["Every transition is moved up by 0.54 eV, which makes the least direct gap 1.70 eV, as in HSE06. That is also its band gap.", "The transition across r²SCAN's least direct gap, at Γ, is weak: its Kane energy 2|p|²/m is 0.03 eV, as a mean over polarisations (0.00 along a, 0.00 along b and 0.09 along c). The first transition at that point whose mean Kane energy is 1 eV or more lies 1.18 eV higher.", "Some polarisation reaches 1 per μm at 1.79 eV, and at 2.08 eV all of them do, a spread of 0.29 eV. By axis, it is first reached at 2.08 eV along a, 1.79 eV along b and 2.01 eV along c.", "Up to 9 eV, the mean ε₂, smoothed by 0.1 eV, has a peak of 11 at 4.5 eV.", "Light of 589 nm lies above the direct gap, so the index there is the real part of a complex one, which we haven't tested and which can change fast with the wavelength. The mean index rises by 0.3253 from 656 to 486 nm, for an Abbe number of 8.0, which doesn't count, since the crystal absorbs at or near those wavelengths.", "Sunlight (AM1.5G) offers 22.6 mA/cm² above the band gap of 1.70 eV, of which a film 500 nm thick on a mirror, with no reflection at its front, absorbs 18.2. With only the radiative loss of a perfect absorber with that gap, a film's efficiency would be 23.4%."]}, "run_times": {"this_property": ["HSE06 single point with band energies (32 atoms, 24 k-points, bands at 5 k-points): 43 s on 32 vCPUs (AMD EPYC).", "r²SCAN single point with independent-particle optics (32 atoms, 36 k-points, 308 bands, k·p interpolation between the k-points): 3.1 min on 4 vCPUs (AMD EPYC).", "r²SCAN single point with independent-particle optics (32 atoms, 36 k-points, 1 k-point for the optics, 104 empty bands): 58 s on 4 vCPUs (AMD EPYC).", "Together these used 39 vCPU-minutes."]}}